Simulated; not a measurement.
{"subject": "Segregation of W in place of Ru to the coincidence interface of RuAl(110) with Si-terminated 3C-SiC(111)", "series": ["Guests in place of Ru at the coincidence interface of RuAl(110) with Si-terminated 3C-SiC(111), in which the guest changes", "W in place of Ru at the interfaces of RuAl (CsCl type), in which the other material or the faces that meet changes"], "method": "Plane-wave PAW r²SCAN, at a cutoff of 450 eV, with no spin–orbit coupling, zero-point energy or entropy. The periodic cell has 316 sites and one guest for every 1.64 nm² of the interface, 12.3 Å from its images. Its size is fixed, and its second interface, whose atoms are held, is 12.6 Å away across the RuAl. The learned potential PET-MAD proposed forms at the interface from 104 starts. r²SCAN relaxed 11 of those forms, mostly the likeliest to be lowest. The perfect crystal, in a cell of 128 sites, was searched likewise. Throughout, the perfect crystal included, the guest replaces one Ru atom. It may prefer another sort of site, which isn't compared here. A guest beside a vacancy wasn't tried, and a large one may lie lower there. Nor was it tried on the sites of the SiC or inside that, where it may lie lower. Relaxations ran to 0.015 eV/Å, looser than the program's default, on 3 k-points with a Gaussian smearing of 0.25 eV. Each energy is a single point on 15 k-points, at a smearing of 0.15 eV, with a search for lower electronic states, extrapolated to no smearing. In those the program solves a few k-points and interpolates to the rest, which isn't its default, and the search's trials take a coarser mesh. The other cells' meshes are about as dense. The other methods are such single points on r²SCAN's lowest structures, scaled to their own volume of RuAl: PBEsol (390 eV, lengths × 0.9975) and RPBE (390 eV, lengths × 1.0131). Neighbours are an element's atoms up to 1.25 times as far as its nearest. A segregation energy is a form's energy less that of the guest's lowest form in the perfect crystal, so a negative one means that the interface binds it. Whether the guest would dissolve or precipitate isn't tested.", "known_errors": "In our tests on 6 cases at interfaces, twice the area moved the lowest segregation energy by 0.04 eV on average (8% of the mean size, and at most 0.11 eV), and the change in the work of separation by 0.07 eV on average (8% of the mean size, and at most 0.18 eV). Harder searches on other potentials found a form over 0.05 eV lower, in the bulk or at the interface, in none of 20 random cases, and on the faces in 4 of 20. None of those tests had a compound wire or SiO2. ", "lab_check": "Too few measurements could be compared to pass or fail our segregation energies at interfaces. Against the only one, a loosely measured enthalpy at Al's interface with Al₂O₃, r²SCAN bound the guest too weakly, by 57% of the measured size.", "clean_interface": {"method": "r²SCAN", "surface_cells_of_wire_and_partner": [13, 20], "angle_between_their_shortest_lattice_vectors_deg": 16.1, "wire_strain_percent": 0, "partner_principal_strains_percent": [0.8, -1.3], "wire_thickness_A": 12.6, "partner_thickness_A": 10.4, "wire_atoms_in_a_full_layer": 26, "wire_atoms_added_at_the_interface": 0, "wires_outer_layers": [{"atoms": 26, "spacing_from_the_partners_first_layer_A": 2.27}], "pairs_across_the_interface": {"Al-C": {"shortest_A": 3.01}, "Al-Si": {"shortest_A": 2.57, "within_2.78_A": {"pairs_per_nm2": 5.5, "mean_A": 2.66}}, "Ru-C": {"shortest_A": 2.39, "within_2.66_A": {"pairs_per_nm2": 2.4, "mean_A": 2.45}}, "Ru-Si": {"shortest_A": 2.36, "within_3.08_A": {"pairs_per_nm2": 14.7, "mean_A": 2.55}}}, "work_of_separation_J_m2": 3.78, "work_of_parting_one_layer_within_the_wire_J_m2": 4.19, "found_by": "learned potentials' searches over translations and the number of the wire's formula units, with the lowest forms relaxed in r²SCAN. The orientation and termination were chosen, and the interface was kept sharp."}, "doubts": ["Some of these results are doubtful; see the notes after them."], "in_the_perfect_crystal": [{"form": "in place of Ru", "r²SCAN": {"site_without_the_guest": {"neighbours": "8 Al at a mean 2.58 Å and 6 Ru at a mean 2.98 Å", "Voronoi_volume_A3": 13.3}, "guest_to_neighbours_A": {"Ru": [2.63, 2.66, 2.75, 2.95, 3.02, 3.03], "Al": [2.67, 2.7, 2.73, 2.73, 2.76, 2.76, 2.79, 2.81]}, "guest_Voronoi_volume_A3": 14.3, "largest_move_of_the_host_A": 0.26, "guest_Bader_charge_e": -0.28, "guest_Hirshfeld_moment_muB": 0.0}, "PBEsol": {"guest_Hirshfeld_moment_muB": 0.0}, "RPBE": {"guest_Hirshfeld_moment_muB": 0.0}}], "at_the_interface": [{"form": "in place of Ru, 0.7 Å from the plane", "such_places_per_nm2": 0.61, "r²SCAN": {"site_without_the_guest": {"neighbours": "1 C at a mean 2.39 Å, 3 Si at a mean 2.58 Å, 6 Al at a mean 2.77 Å and 4 Ru at a mean 3.18 Å", "Voronoi_volume_A3": 14.5}, "guest_to_neighbours_A": {"C": [2.4], "Si": [2.6, 2.6, 2.68], "Al": [2.64, 2.66, 2.83, 2.85, 2.86, 3.04], "Ru": [2.66, 3.15, 3.25]}, "guest_Voronoi_volume_A3": 14.8, "largest_move_of_the_host_A": 0.22, "guest_Bader_charge_e": -0.47, "guest_Hirshfeld_moment_muB": 0.01, "segregation_energy_eV": -0.18}, "PBEsol": {"guest_Hirshfeld_moment_muB": 0.0}, "RPBE": {"guest_Hirshfeld_moment_muB": 0.0}}, {"form": "in place of Ru, 3.3 Å from the plane", "such_places_per_nm2": 0.61, "r²SCAN": {"site_without_the_guest": {"neighbours": "8 Al at a mean 2.56 Å and 6 Ru at a mean 2.98 Å", "Voronoi_volume_A3": 13.0}, "guest_to_neighbours_A": {"Ru": [2.52, 2.59, 2.85, 2.94, 3.02, 3.08], "Al": [2.64, 2.66, 2.72, 2.74, 2.75, 2.75, 2.78, 2.81]}, "guest_Voronoi_volume_A3": 14.0, "largest_move_of_the_host_A": 0.26, "guest_Bader_charge_e": -0.19, "guest_Hirshfeld_moment_muB": 0.0, "segregation_energy_eV": -0.05}}, {"form": "in place of Ru, 3.4 Å from the plane", "such_places_per_nm2": 0.61, "r²SCAN": {"site_without_the_guest": {"neighbours": "8 Al at a mean 2.55 Å and 6 Ru at a mean 2.98 Å", "Voronoi_volume_A3": 13.0}, "guest_to_neighbours_A": {"Ru": [2.52, 2.53, 2.83, 2.9], "Al": [2.61, 2.65, 2.71, 2.74, 2.75, 2.76, 2.77, 2.78]}, "guest_Voronoi_volume_A3": 13.9, "largest_move_of_the_host_A": 0.27, "guest_Bader_charge_e": -0.23, "guest_Hirshfeld_moment_muB": 0.0, "segregation_energy_eV": -0.04}}, {"form": "in place of Ru, 3.2 Å from the plane", "such_places_per_nm2": 0.61, "r²SCAN": {"site_without_the_guest": {"neighbours": "8 Al at a mean 2.58 Å and 6 Ru at a mean 3.06 Å", "Voronoi_volume_A3": 13.3}, "guest_to_neighbours_A": {"Ru": [2.51, 2.63, 2.71, 2.86, 2.93], "Al": [2.66, 2.68, 2.73, 2.75, 2.76, 2.78, 2.81, 2.84]}, "guest_Voronoi_volume_A3": 14.1, "largest_move_of_the_host_A": 0.26, "guest_Bader_charge_e": -0.2, "guest_Hirshfeld_moment_muB": 0.0, "segregation_energy_eV": 0.0}}, {"form": "in place of Ru, 0.6 Å from the plane (the roomiest site)", "such_places_per_nm2": 0.61, "r²SCAN": {"site_without_the_guest": {"neighbours": "1 C at a mean 2.39 Å, 3 Si at a mean 2.58 Å, 6 Al at a mean 2.77 Å and 4 Ru at a mean 3.22 Å", "Voronoi_volume_A3": 14.6}, "guest_to_neighbours_A": {"C": [2.44], "Si": [2.5, 2.58, 2.8], "Al": [2.61, 2.62, 2.75, 2.82, 2.88, 2.96], "Ru": [3.07, 3.08, 3.13, 3.45]}, "guest_Voronoi_volume_A3": 14.9, "largest_move_of_the_host_A": 0.1, "guest_Bader_charge_e": -0.75, "guest_Hirshfeld_moment_muB": 0.47, "segregation_energy_eV": 0.05}}, {"form": "in place of Ru, 0.7 Å from the plane", "such_places_per_nm2": 0.61, "r²SCAN": {"site_without_the_guest": {"neighbours": "2 Si at a mean 2.72 Å, 6 Al at a mean 2.61 Å, 4 Ru at a mean 2.98 Å and 2 C at a mean 3.33 Å", "Voronoi_volume_A3": 14.2}, "guest_off_that_site_A": 0.63, "guest_to_neighbours_A": {"C": [2.44], "Si": [2.47, 2.7, 2.8], "Al": [2.53, 2.77, 2.81, 2.89, 3.04, 3.05], "Ru": [2.57, 3.09, 3.15]}, "guest_Voronoi_volume_A3": 15.0, "largest_move_of_the_host_A": 0.42, "guest_Bader_charge_e": -0.38, "guest_Hirshfeld_moment_muB": 0.0, "segregation_energy_eV": 0.08}}, {"form": "in place of Ru, 3.3 Å from the plane (the tightest site)", "such_places_per_nm2": 0.61, "r²SCAN": {"site_without_the_guest": {"neighbours": "8 Al at a mean 2.55 Å and 6 Ru at a mean 3.00 Å", "Voronoi_volume_A3": 12.9}, "guest_to_neighbours_A": {"Ru": [2.54, 2.54, 2.92, 2.95, 3.1], "Al": [2.61, 2.63, 2.7, 2.74, 2.74, 2.74, 2.76, 2.76]}, "guest_Voronoi_volume_A3": 13.9, "largest_move_of_the_host_A": 0.27, "guest_Bader_charge_e": -0.48, "guest_Hirshfeld_moment_muB": 0.0, "segregation_energy_eV": 0.3}}], "lowest_form": {"segregation_energy_eV": {"r²SCAN": -0.18, "PBEsol": -0.35, "RPBE": -0.22}, "agreement": "The methods agree on the sign. In r²SCAN, PBEsol and RPBE the interface binds the guest. They span 0.17 eV, or 49% of the largest."}, "cohesion": {"method": "The cell is parted between its two materials by 13 Å of vacuum, with a dipole correction, and relaxed. The change in the work of separation is the guest's energy on the faces less that in its lowest form at the interface (Rice and Wang's measure), so a positive one strengthens it and a negative one embrittles it. This is ideal brittle parting, with no plasticity, and it matters only as far as the guest gathers there. r²SCAN relaxed 4 of the potential's forms on the faces. The two materials stay joined at the cell's second interface.", "lab_check": "This sort missed its lab check, of the sign of a guest's effect on adhesion. With the guest in the lowest form that counted on either face, r²SCAN (in some cases r²SCAN+rVV10) had the right sign in 12 of 13 cases where it lowers a measured adhesion, and in 6 of 11 where it raises one (3 of 11 before we found values on oxides' faces unsound, and stopped counting them). With the guest kept on the wire's face those were 9 of 13 and 9 of 11. Most of the measurements are loose, and a bare face can be far more reactive than a real one.", "doubts": ["Some of these results are doubtful; see the notes after them."], "with_the_guest_on_the_face_of_the_wire": {"form": "in place of Ru, 1.8 Å beneath the outermost plane of the face of RuAl", "r²SCAN": {"site_without_the_guest": {"neighbours": "8 Al at a mean 2.57 Å and 6 Ru at a mean 2.98 Å", "Voronoi_volume_A3": 13.2}, "guest_off_that_site_A": 0.35, "guest_to_neighbours_A": {"Ru": [2.42, 2.42, 2.88, 2.92], "Al": [2.75, 2.76, 2.76, 2.76, 2.76, 2.76, 2.88, 2.88]}, "guest_Voronoi_volume_A3": 14.3, "largest_move_of_the_host_A": 0.48, "guest_Bader_charge_e": 0.02, "guest_Hirshfeld_moment_muB": 0.0, "change_in_work_function_eV": -0.05, "segregation_energy_eV": -0.99}, "PBEsol": {"guest_Hirshfeld_moment_muB": 0.0}, "RPBE": {"guest_Hirshfeld_moment_muB": 0.0}, "change_in_work_of_separation_eV_per_guest": {"r²SCAN": -0.81, "PBEsol": -0.69, "RPBE": -0.71}, "at_this_coverage": {"r²SCAN": {"J_m2": -0.08, "percent_of_the_clean_work": -2.1}}, "agreement": "The methods agree on the sign. In r²SCAN, PBEsol and RPBE it lowers the work of separation of the interface. They span 0.12 eV, or 15% of the largest."}, "with_the_guest_on_the_face_of_the_other_material": {"form": "1.6 Å beyond the outermost plane of the face of SiC, with one Ru site left empty on the other face", "r²SCAN": {"site_without_the_guest": {"neighbours": "6 Al at a mean 2.58 Å and 4 Ru at a mean 2.98 Å"}, "guest_to_neighbours_A": {"C": [2.3], "Si": [2.38, 2.38, 2.44]}, "largest_move_of_the_host_A": 0.1, "guest_Bader_charge_e": 0.05, "guest_Hirshfeld_moment_muB": 1.22, "change_in_work_function_eV": -0.6, "segregation_energy_eV": 1.87}, "PBEsol": {"guest_Hirshfeld_moment_muB": 0.92}, "RPBE": {"guest_Hirshfeld_moment_muB": 1.26}, "change_in_work_of_separation_eV_per_guest": {"r²SCAN": 2.05, "PBEsol": 1.89, "RPBE": 1.81}, "at_this_coverage": {"r²SCAN": {"J_m2": 0.2, "percent_of_the_clean_work": 5.3}}, "agreement": "The methods agree on the sign. In r²SCAN, PBEsol and RPBE it raises the work of this parting, which isn't the easiest. They span 0.24 eV, or 12% of the largest."}, "notes_on_the_results": {"doubts": ["In r²SCAN, PBEsol and RPBE, on the faces, the cell without the guest is magnetic, and the guest can change its moments."]}}, "structure": {"about": "The lowest form at the interface, relaxed in r²SCAN, in Å, from the guest outwards. The interface is normal to z.", "cell": [[-8.948, 8.436, 0.0], [-5.965, -12.655, 0.0], [-0.541, -0.177, 22.971]], "atoms": "W 0.00 0.00 0.00; C -0.05 -0.06 2.40; Si -0.58 1.68 1.89; Si 1.73 -0.57 1.85; Al -1.25 2.25 -0.62; Ru -2.63 0.09 -0.41; Al -1.22 -2.30 -0.55; Si -1.36 -1.32 1.89; Al 1.70 2.17 -0.63; Al 1.81 -2.14 -0.48; Al -1.17 0.03 -2.61; Al 1.78 0.04 -2.46; Ru 3.15 0.13 -0.12; Ru 0.32 -2.05 -2.50; Ru 0.30 2.12 -2.60; C 2.94 0.78 2.38; Si 2.36 2.50 1.87; C 0.66 2.93 2.52; C -2.32 2.04 2.50; C 2.13 -2.24 2.52; C -0.85 -3.00 2.53; Si 0.86 -3.49 1.82; Si -3.54 0.75 1.79; C -3.10 -0.93 2.51; Ru -2.65 -2.08 -2.58; Ru 0.36 -4.25 -0.41; Ru 0.27 4.26 -0.53; Ru -2.66 2.15 -2.64; Si -0.07 -0.07 4.37; Ru 3.29 -2.01 -2.53; Al -4.15 -2.00 -0.62; Ru 0.34 0.02 -4.65; Ru 3.32 2.14 -2.50; Al -4.06 2.24 -0.59; Al -4.12 0.04 -2.60; Si 0.15 4.64 1.80; Si -2.83 3.75 1.85; Al -1.17 -4.22 -2.53; Ru -2.61 4.32 -0.47; Si 4.75 0.27 1.76; Si 3.85 -2.74 1.87; Si -2.09 -4.25 1.84; Ru -2.78 -4.24 -0.42; Al -1.18 4.27 -2.65; Al 4.76 -2.01 -0.54; Al 1.85 -4.18 -2.50; Al -1.16 -2.09 -4.65; Ru 3.34 4.03 0.08; C 1.18 1.19 4.96; Si -4.36 -2.23 1.91; Al 1.84 4.21 -2.56; Si 2.92 0.76 4.34; Si 0.66 2.90 4.39; Al -1.16 2.14 -4.73; C -1.81 0.34 5.00; C 0.42 -1.76 5.02; Al 4.91 2.09 -0.54; Si 2.14 -2.21 4.40; Ru 3.37 -4.17 -0.31; Si -2.32 2.04 4.39; Ru -2.65 0.03 -4.68; Al 4.81 0.05 -2.46; Si -0.84 -3.01 4.41; Al 1.81 -2.08 -4.65; Al 1.82 2.14 -4.67; Si -3.08 -0.92 4.41; Ru -5.59 0.05 -0.40; Ru 3.30 0.04 -4.61; C 3.62 3.77 2.44; C -1.58 5.04 2.50; C 5.08 -1.40 2.53; C 1.42 -5.14 2.54; C -5.29 1.22 2.41; C -3.81 -3.86 2.60; C -1.07 3.31 5.02; C 3.39 -0.92 5.00; C -2.56 -2.60 5.06; Ru 0.34 -4.20 -4.61; Ru 0.34 4.25 -4.68; Ru 6.39 -0.03 -0.24; Al -1.23 -6.29 -0.51; Al 1.80 6.20 -0.49; Al -4.17 -4.18 -2.67; Al -4.16 4.30 -2.53; Al -1.04 6.40 -0.59; Ru -5.65 -2.05 -2.59; Al 1.93 -6.23 -0.59; Si 3.17 -5.45 1.84; Si 5.35 3.29 1.90; C 1.37 5.91 2.52; C 5.84 1.62 2.53; Al -4.14 -2.09 -4.68; Si 0.16 -6.34 1.86; Si 3.09 5.52 1.94; Al -4.14 2.14 -4.72; C -1.57 -5.94 2.52; C -4.51 4.11 2.64; Si -6.52 -0.11 1.79; C 4.12 2.04 4.98; C 1.90 4.17 5.01; Ru -2.64 -4.21 -4.66; Si 3.62 3.74 4.39; C -6.10 -1.80 2.49; Ru 0.32 -6.34 -2.53; Al 4.81 4.23 -2.43; Si -1.58 5.01 4.40; Al -1.17 0.03 -6.76; Ru -2.67 4.26 -4.68; Ru 0.36 6.35 -2.62; Si 5.12 -1.37 4.40; C -0.33 -4.71 5.03; C 2.66 -3.88 5.05; Si 1.41 -5.13 4.41; C -4.05 2.43 5.05; Si -5.30 1.19 4.35; C -4.82 -0.50 5.00; Al 1.83 0.01 -6.75; Al 4.80 -2.07 -4.67; Al 4.79 2.13 -4.65; Si -3.81 -3.86 4.45; Ru 3.31 -4.18 -4.63; Ru 0.30 -2.10 -6.75; Si 1.18 1.18 6.88; Ru 3.34 4.23 -4.62; Ru 6.32 2.16 -2.53; Si -1.80 0.34 6.91; Ru 0.34 2.14 -6.82; Si 0.43 -1.76 6.93; Ru -5.66 0.03 -4.66; Ru -2.66 -6.35 -2.53; Si -2.12 6.76 1.88; Ru -2.65 6.40 -2.57; Al -7.08 -2.06 -0.55; Si 1.39 5.88 4.41; Si 5.86 1.61 4.40; Ru -2.64 -2.10 -6.78; Si -1.58 -5.95 4.41; Ru 3.34 -6.29 -2.60; Si -4.54 4.13 4.46; Ru -2.65 2.14 -6.81; Si -6.07 -1.77 4.39; C -0.55 1.60 7.51; C 1.67 -0.50 7.53; Si -1.07 3.31 6.91; Si 3.40 -0.93 6.90; C -1.29 -1.33 7.57; Ru 3.31 -2.08 -6.75; Ru 6.29 0.04 -4.63; Ru 3.29 2.13 -6.77; Si -2.56 -2.59 6.94; Si 0.86 7.62 1.86; Al -1.16 -6.31 -4.66; Al -4.15 0.02 -6.77; Al -1.17 6.36 -4.70; Al -1.15 -4.22 -6.74; Al 1.80 -6.30 -4.66; C -0.33 6.26 5.06; Al -1.16 4.25 -6.79; C -3.30 5.40 5.06; Al 1.83 6.34 -4.70; Al 1.81 -4.20 -6.74; Al 1.83 4.24 -6.77; C -3.30 -5.56 5.06; Ru 0.40 -8.24 0.01; C 2.40 2.45 7.50; C -5.55 -3.44 5.06; Si 1.91 4.15 6.91; Al 4.80 0.02 -6.75; Si 4.13 2.03 6.89; C 0.93 -3.47 7.55; Si -0.32 -4.70 6.92; C -3.55 0.75 7.55; Si 2.66 -3.88 6.93; Si -4.05 2.44 6.93; C -0.85 7.94 2.61; Si -4.81 -0.50 6.90; C 0.67 -8.08 2.40; Ru 0.54 8.44 -0.43; C 1.91 -6.84 4.99; Al -7.13 -2.08 -4.69; C 0.18 4.57 7.55; C 4.64 0.34 7.50; Ru 0.31 0.01 -8.84; C -2.79 3.72 7.54; C 3.91 -2.61 7.52; Al -1.13 8.48 -2.52; C -2.05 -4.29 7.56; Al 1.82 -8.38 -2.48; C -4.30 -2.17 7.53; Al -4.14 -4.21 -6.77; Al -4.15 4.25 -6.78; Ru -5.62 -2.10 -6.77; Si -0.84 7.95 4.45; Al 1.75 -2.11 -8.78; C -1.08 -7.67 4.99; Si 0.66 -8.09 4.36; Al -1.19 -2.10 -8.91; Al -1.15 2.13 -8.94; Ru 0.33 -6.33 -6.78; Ru -2.67 0.04 -8.88; Ru 0.33 6.35 -6.81; Al 4.80 4.23 -6.78; Si -0.32 6.26 6.94; Al 1.84 2.11 -8.93; Si -3.30 5.41 6.93; Ru 3.31 -0.02 -8.87; Ru 6.28 2.12 -6.76; Si -3.30 -5.55 6.94; Si -5.54 -3.43 6.93; Si -0.56 1.63 9.42; Si 1.71 -0.51 9.43; Ru 0.32 -8.43 -4.62; Ru -2.65 -6.32 -6.78; Si -1.29 -1.35 9.48; Ru 0.31 8.46 -4.69; Ru -2.65 6.36 -6.80; Si -1.40 9.54 1.84; C 5.39 3.29 7.52; C 3.16 5.40 7.57; Ru 0.32 -4.23 -8.86; Ru 3.29 -6.31 -6.77; C 0.17 -6.40 7.52; Si 1.91 -6.83 6.89; Ru 0.34 4.23 -8.94; C 3.15 -5.58 7.54; C -6.55 -0.08 7.52; Al -4.10 -2.10 -8.86; Si 2.41 2.41 9.41; Al -4.18 2.14 -8.86; C -2.59 8.36 5.03; Si 0.96 -3.46 9.46; Si -3.55 0.73 9.46; C -0.01 -0.05 10.17; Ru -2.64 -4.24 -8.87; Ru -2.65 4.23 -8.91; Al 4.72 2.13 -8.82; C -2.06 6.67 7.55; Al 4.84 -2.10 -8.86; Ru 3.30 -4.18 -8.88; Si -1.07 -7.68 6.91; Ru 3.29 4.25 -8.91; C -2.29 2.02 10.00; C 2.94 0.75 10.02; Si 0.17 4.55 9.44; C 2.21 -2.20 10.01; Si 4.67 0.36 9.38; C 0.69 2.89 10.06; Ru -5.64 0.01 -8.87; C -0.78 -3.06 10.04; Si -2.80 3.72 9.44; Si 3.92 -2.60 9.43; C -3.02 -0.95 10.07; Si -2.07 -4.27 9.43; Si -4.31 -2.15 9.43; C 0.93 7.53 7.56; Al -1.19 8.46 -6.79; Ru 6.27 0.06 -8.95; Al -1.21 -0.03 -10.88; Al 1.80 -8.43 -6.77; Al -1.14 -6.34 -8.88; Al 1.77 0.01 -10.85; Al -1.15 6.34 -8.91; Al 1.81 -6.33 -8.87; C 1.15 -9.78 5.00; Al 1.80 6.33 -8.92; Si -2.57 8.36 6.91; Ru 0.29 -2.14 -11.00; Ru 0.38 2.01 -11.11; C 3.67 3.63 10.05; Si 3.18 5.35 9.48; Si 5.39 3.25 9.43; C 5.16 -1.32 10.03; C -1.55 4.99 10.11; Si 0.18 -6.41 9.41; C -5.29 1.13 10.06; C -3.78 -3.82 10.09; Si 3.19 -5.59 9.45; C 1.44 -5.20 10.11; Si -6.56 -0.07 9.42; Al -7.09 -2.09 -8.78; Ru 3.14 -2.10 -10.87; Ru -2.72 -2.08 -11.04; Ru -2.61 2.14 -11.06; Al -1.12 -4.22 -10.85; Al -4.17 0.04 -10.94; C -4.52 4.14 9.98; C 5.91 1.58 10.02; C 1.41 5.85 10.09; Si -2.07 6.68 9.44; Ru 3.44 2.07 -11.05; Al -1.12 4.24 -10.91; Al 1.79 -4.26 -10.87; C -6.04 -1.75 10.00; Al 1.80 4.12 -10.95; C -1.59 -5.98 10.12; Al 4.70 -0.10 -11.01; Si 1.16 -9.79 6.91; Si 0.95 7.56 9.44; Ru 0.35 8.44 -8.92; C -1.31 9.61 7.54; Ru 0.32 -8.46 -8.93; Al -4.05 -4.15 -10.89; Al -4.15 4.27 -10.93; Ru -5.64 -2.03 -10.92; Al 4.74 4.23 -10.92; Ru 6.33 2.00 -10.86; C -0.79 7.89 10.07; Ru 0.33 -6.39 -11.13; C 0.63 -8.09 10.06; Ru 0.39 6.38 -11.24; Ru -2.68 6.40 -11.00; Ru 3.36 -6.31 -10.98; Ru 3.28 6.33 -11.12; Si -1.31 9.63 9.46; Al -1.08 8.43 -10.95; Al 1.80 -8.45 -10.95"}, "notes_on_the_results": {"doubts": ["In r²SCAN, at the interface, the cell without the guest is magnetic, which may be an artefact."]}, "run_times": ["relaxations with the learned potential PET-MAD, which propose the guest's sites, 3 runs (128 to 316 atoms): 70 to 869 s each on 16 vCPUs (AMD EPYC, Intel Xeon).", "r²SCAN relaxation, 2 runs (128 atoms): 93 to 133 s each on 8 vCPUs (AMD EPYC).", "r²SCAN single point, with a search for lower electronic states, in the DFT code (128 atoms): 162 s on 16 vCPUs (AMD EPYC).", "r²SCAN single point, with a search for lower electronic states, in the DFT code, 4 runs (128 to 316 atoms): 36 to 324 s each on one H200.", "PBEsol stresses of the perfect crystal, for its lattice, in the DFT code (2 atoms): 5 s on 16 vCPUs (AMD EPYC).", "PBEsol single point, with a search for lower electronic states, in the DFT code (128 atoms): 218 s on 16 vCPUs (Intel Xeon).", "PBEsol single point, with a search for lower electronic states, in the DFT code, 5 runs (128 to 316 atoms): 22 to 124 s each on one H100.", "RPBE stresses of the perfect crystal, for its lattice, in the DFT code (2 atoms): 5 s on 16 vCPUs (AMD EPYC).", "RPBE single point, with a search for lower electronic states, in the DFT code (128 atoms): 149 s on 16 vCPUs (AMD EPYC).", "RPBE single point, with a search for lower electronic states, in the DFT code, 5 runs (128 to 316 atoms): 21 to 55 s each on one H100.", "r²SCAN relaxation, 3 runs (316 atoms): 16 to 52 s each on one H200.", "r²SCAN relaxation, 12 runs (316 atoms): 231 to 846 s each on 16 vCPUs (AMD EPYC, Intel Xeon, Intel Xeon 6975P-C).", "r²SCAN single point, with a search for lower electronic states, in the DFT code, 13 runs (316 atoms): 77 to 178 s each on one H100.", "PBEsol single point, with a search for lower electronic states, in the DFT code, 2 runs (316 atoms): 38 to 41 s each on one H200.", "RPBE single point, with a search for lower electronic states, in the DFT code, 2 runs (316 atoms): 34 to 41 s each on one H200.", "r²SCAN relaxation, 8 runs (316 atoms): 61 to 111 s each on one H100."]}